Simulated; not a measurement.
{"formula": "RhPSe", "space_group": "P2_13", "property": "point defect", "of": {"defect": "interstitial H"}, "method": {"name": "DD-RSH-CAM supercell at one k-point, with the atoms held where r²SCAN left them after a search in PBEsol, and corrected for its size", "program": "VASP 6.6.1, with our DFT code for the band gap and the permittivities, our DFT code for the step to the valence-band top, and pydefect 0.10.1 for the correction", "known_error": "Hydrogen's levels were 0.13 eV from measured ones on average in eight semiconductors. Any check of this hybrid's levels against measurement, here or in the notes, used r²SCAN's step from the supercell's highest filled level to the valence-band top. None was repeated with the hybrid's own step, which is used here. That step is calculated in our DFT code, and is taken to be the same in VASP."}, "notes": ["Only its likeliest places were calculated, so a lower one may have been missed. Only the nearest neighbours are listed, so longer bonds may be left out.", "The remaining notes are on the crystal's structure and ground state.", "A real form can lie above another if it is made at high pressure or temperature. DFT can also misrank two forms, as r²SCAN puts rutile above anatase, and hcp Co above bcc.", "The gap in r²SCAN is typically 20 to 30% too narrow, by our tests."], "structure": {"cell": {"a": 5.826}, "sites": [["Rh", "4a", 0.0138, 0.0138, 0.0138], ["P", "4a", 0.6135, 0.6135, 0.6135], ["Se", "4a", 0.3847, 0.3847, 0.3847]], "relaxed_in": "r²SCAN", "starting_structure": "a calculated one from the Materials Project"}, "values": {"host_band_gap_eV": 1.65, "stable_charges": [1, -1], "transition_levels": [{"charges": "+1/-1", "above_valence_band_eV": 1.03, "below_conduction_band_eV": 0.63}]}, "ground_state": {"method": "r²SCAN", "program": "our DFT code", "energy_above_hull_meV_per_atom": 20, "magnetic_order": "none"}, "notes_on_the_results": {"notes": ["Charges from +1 to −1 were calculated, in a supercell of 48 atoms whose images lie 10.1 Å apart. There, at one mean-value k-point, away from Γ, VASP relaxed 13 defect structures with PBEsol, and then, with r²SCAN, the best at each charge that the defect held. A relaxation stops, often at its first step in the second functional, once it is predicted to gain under 4 meV more in the first or 8 meV in the second, and that gain is counted. One that runs out of steps may have up to 50 meV left. The size correction (after Kumagai and Oba) uses a static permittivity of 20.", "VASP then ran DD-RSH-CAM on three of the defect's structures and on the perfect cell, with the atoms held. Those are the states that were stable in r²SCAN or might become so, and the hybrid hasn't tested any other charge. The valence-band top is the perfect cell's highest level, moved by DD-RSH-CAM's own step from its k-point to the true top, and the gap of 1.7 eV is DD-RSH-CAM's by our DFT code. The step from the perfect cell's highest filled level to the valence-band top is 0.37 eV, by two DD-RSH-CAM runs in our DFT code on r²SCAN's structures: the perfect supercell at its one k-point, and the crystal's own cell on a k-mesh. Having only one k-point shifts that level, usually downwards through the exact exchange, and counting the step from it cancels that error. DD-RSH-CAM's share of exact exchange falls from 100% at short range to 6% at long range, which is the inverse of the crystal's electronic permittivity, and is half way between at 0.3 Å. Where a band edge is made of d levels whose shell isn't full, DD-RSH-CAM's gap can be far too wide: by 1 to 3 eV in the monoxides from MnO to NiO (Liu et al., 2020, J. Phys.: Condens. Matter 32, 015502). In our tests it is 0.7 eV too wide in TiO₂, whose shell is empty, and in LiCoO₂, whose cobalt has no moment, it is 6.5 eV where HSE06 gives 4.2.", "As the Fermi level rises through the gap, the defect's charge goes from +1 to −1. (+1/−1) lies 1.03 eV above the valence-band top and 0.63 eV below the conduction-band bottom. It takes more than one electron at once (negative U), and there the charge 0 lies 0.61 eV higher by a hydrogen-like estimate.", "Counting from the valence-band top, the study from r²SCAN's energies, in HSE06's gap of 1.8 eV, has (+1/−1) at 1.25 eV. That puts (+1/−1) 0.60 eV below HSE06's conduction-band bottom.", "At a charge of +1, it has 1 Rh at 1.56 Å and 1 P at 1.69 Å. At a charge of −1, it has 1 P at 1.41 Å.", "The remaining notes are on the crystal's structure and ground state.", "The crystal lies 20 meV per atom above another structure of this formula, one from Alexandria in space group Pca2_1."]}, "run_times": {"this_property": ["Our DFT code, r²SCAN DFPT permittivity and Born charges with their ground state (12 atoms, 5×5×5 k-mesh, further k-points of its own for the field's response): 21 s on 16 vCPUs (AMD EPYC).", "Our DFT code, RPA@r²SCAN dielectric matrix at one q-point with its ground state (12 atoms, 4 k-points, 825 empty bands, 150 eV screening cutoff): 12 s on 16 vCPUs (AMD EPYC).", "Our DFT code, DD-RSH-CAM single point (12 atoms, 5×5×5 k-mesh): 77 s on 16 vCPUs (AMD EPYC).", "Our DFT code, DD-RSH-CAM's screened stand-in single point with band energies (12 atoms, 5×5×5 k-mesh, bands at 3 k-points): 2.2 min on 16 vCPUs (AMD EPYC).", "Our DFT code, r²SCAN single point (12 atoms, 54 k-points): 7 s on 4 vCPUs (AMD EPYC).", "Our DFT code, HSE06 single point with band energies (12 atoms, 5×5×5 k-mesh, bands at 3 k-points): 1.7 min on 16 vCPUs (AMD EPYC).", "Our DFT code, r²SCAN single point with band energies (12 atoms, 5×5×5 k-mesh, bands at 4 k-points): 11 s on 4 vCPUs (AMD EPYC).", "Our DFT code, r²SCAN DFPT Γ-point phonons, permittivity and Born charges with their ground state (12 atoms, 5×5×5 k-mesh, further k-points of its own for the field's response): 39 s on 16 vCPUs (AMD EPYC).", "pydefect, finite-size charge corrections, 15 runs: 1 to 2 s each on 4 vCPUs, summing to 29 s.", "Our DFT code, DD-RSH-CAM single point of the perfect supercell for the step to the valence-band top (48 atoms, 1 k-point): 36 s on 16 vCPUs (Intel Xeon).", "Our DFT code, DD-RSH-CAM single point with band edges for the step to the valence-band top (12 atoms, 125 k-points): 72 s on 16 vCPUs (Intel Xeon).", "Its runs, timed or not, include those on the perfect crystal, and the semilocal search for the defect's structures."]}}